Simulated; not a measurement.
{"formula": "Ir4SiP", "space_group": "P4/mmm", "property": "electron–phonon coupling and superconductivity", "method": {"name": "Harmonic phonons and their coupling to the electrons by linear response in PBEsol, with spin–orbit coupling, and then the isotropic Eliashberg equations, with an assumed μ* of 0.13, the conventional value (arXiv:cond-mat/9604124), which we take at the phonons' root mean square energy", "program": "dft", "known_error": "In our tests on 11 heavy superconductors it gave 0.4 to 3.4 times the measured transition temperatures, and typically 0.8 times."}, "notes": ["The mesh of phonons stands for a supercell 11 Å wide. The electrons' smearing of 0.4 eV, with which the phonons were calculated, can hide a weak charge-density wave. For the sums over the Fermi surface, the phonons and their coupling were interpolated onto a much denser mesh.", "With an eighth of the points on the mesh for the Fermi surface, λ comes out within 1%, and the transition within 0.1 K. The full mesh's density of states is within 3% of the converged one. The phonons' own mesh wasn't refined. At q = (0.5, 0, 0), q = (0.5, 0, 0.5), q = (0.5, 0.5, 0) and q = (0.5, 0.5, 0.5) in the reciprocal axes of the cell that is given, where a distortion would double the primitive cell, the phonons are merely interpolated, so an instability there could be missed.", "Our own script gets the gap at 0 K, which is Δ and not 2Δ, from the isotropic transition by Mitrović's fit, the coherence length from that gap, and the penetration depth from λ and the plasma energy, as means over directions for a crystal without defects.", "It's in PBEsol since we don't run r²SCAN's linear response with spin–orbit coupling."], "caution": "Some of these results are doubtful; see the notes after them.", "structure": {"cell": {"a": 3.942, "c": 5.582}, "sites": [["Ir", "4i", 0, 0.5, 0.2533], ["Si", "1a", 0, 0, 0], ["P", "1d", 0.5, 0.5, 0.5]], "relaxed_in": "r²SCAN", "starting_structure": "a calculated one from the Open Quantum Materials Database"}, "values": {"electron_phonon_coupling_lambda": 0.4, "lambda_by_the_element_that_moves": {"Ir": 0.33, "Si": 0.03, "P": 0.04}, "three_lowest_branches_share_of_lambda_percent": 27, "most_strongly_coupled_share_of_the_zone_that_gives_half_of_lambda_percent": 40, "superconducting_temperature_K": 0.32, "superconducting_temperature_at_other_mu_star_K": {"0.10": 0.75, "0.16": 0.11}, "superconducting_temperature_anisotropic_K": 0.44, "superconducting_temperature_by_mcmillans_formula_K": 0.38, "superconducting_temperature_by_allen_and_dynes_formula_K": 0.39, "superconducting_gap_meV": 0.049, "london_penetration_depth_nm": 31, "coherence_length_nm": 2000, "sommerfeld_coefficient_with_phonon_enhancement_mJ_per_K2_per_mol_of_formula_units": 13, "states_of_both_spins_at_fermi_level_per_eV_per_atom": 0.68, "plasma_energy_eV": 7.5, "root_mean_square_fermi_speed_1e6_m_per_s": 0.68, "coupling_weighted_logarithmic_mean_phonon_energy_meV": 17, "coupling_weighted_root_mean_square_phonon_energy_meV": 23, "lambda_times_mean_square_phonon_energy_meV2": 210, "phonon_energy_below_which_half_of_lambda_lies_meV": 17, "highest_phonon_energy_meV": 51}, "ground_state": {"method": "r²SCAN", "program": "dft", "energy_above_hull_meV_per_atom": 0, "magnetic_order": "none"}, "notes_on_the_results": {"notes": ["The values aren't for the structure given, but for the one to which it relaxes again in PBEsol without spin–orbit coupling, where its volume is 0.8% smaller.", "The density of states is averaged over much less than 0.1 eV, and a mean over that range differs from it.", "The anisotropic transition temperature is from equations that let the gap vary over the Fermi surface, and follow the density of states away from the Fermi level. At a quarter of that temperature, the middle 90% of the states at the Fermi level have gaps of 0.046 to 0.085 meV, a spread of 63% of their mean. With a transition under 1 K, that spread is unsure, and isn't among the values."]}, "run_times": {"this_property": ["PBEsol single point, 2 runs (6 atoms): 4 s (96 k-points) and 8 s (972 k-points) on 4 vCPUs (Intel Xeon).", "PBEsol relaxation, 2 runs (6 atoms): 9 s (490 k-points, 5 steps) and 10 s (972 k-points, 3 steps) on 4 vCPUs (Intel Xeon).", "PBEsol+SOC DFPT electron–phonon coupling with its ground state, Boltzmann resistivity and Eliashberg equations (6 atoms, 486 k-points, 18-point q-mesh, 9,216-point fine k- and q-mesh): 18 min on 60 vCPUs (Intel Xeon).", "Together these used 18 vCPU-hours."]}}